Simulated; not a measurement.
{"subject": "Segregation of Ni in place of Co to the coincidence interface of Si-terminated CoSi2(111) with β-Si3N4(0001)", "series": ["Guests in place of Co at the coincidence interface of Si-terminated CoSi2(111) with β-Si3N4(0001), in which the guest changes", "Ni in place of Co at the interfaces of CoSi2 (fluorite), in which the other material or the faces that meet changes"], "method": "Plane-wave PAW r²SCAN, at a cutoff of 510 eV, with no spin–orbit coupling, zero-point energy or entropy. The periodic cell has 116 sites and one guest for every 0.49 nm² of the interface, 7.5 Å from its images. Its size is fixed, and its second interface, whose atoms are held, is 15.3 Å away across the CoSi2. The learned potential PET-MAD proposed forms at the interface from 24 starts. r²SCAN relaxed 2 of those forms, mostly the likeliest to be lowest. The perfect crystal, in a cell of 96 sites, was searched likewise. Throughout, the perfect crystal included, the guest replaces one Co atom. It may prefer another sort of site, which isn't compared here. A guest beside a vacancy wasn't tried, and a large one may lie lower there. Nor was it tried on the sites of the Si3N4 or inside that, where it may lie lower. Relaxations ran to 0.015 eV/Å, looser than the program's default, on 6 k-points with a Gaussian smearing of 0.25 eV. Each energy is a single point on 42 k-points, at a smearing of 0.15 eV, with a search for lower electronic states, extrapolated to no smearing. In those the program solves a few k-points and interpolates to the rest, which isn't its default, and the search's trials take a coarser mesh. The other cells' meshes are about as dense. The other methods are such single points on r²SCAN's lowest structures, scaled to their own volume of CoSi2: PBEsol (480 eV, lengths × 0.9993) and RPBE (480 eV, lengths × 1.0144). Neighbours are an element's atoms up to 1.25 times as far as its nearest. A segregation energy is a form's energy less that of the guest's lowest form in the perfect crystal, so a negative one means that the interface binds it. Whether the guest would dissolve or precipitate isn't tested.", "known_errors": "In our tests on 6 cases at interfaces, twice the area moved the lowest segregation energy by 0.04 eV on average (8% of the mean size, and at most 0.11 eV), and the change in the work of separation by 0.07 eV on average (8% of the mean size, and at most 0.18 eV). Harder searches on other potentials found a form over 0.05 eV lower, in the bulk or at the interface, in none of 20 random cases, and on the faces in 4 of 20. None of those tests had a compound wire or SiO2. ", "lab_check": "Too few measurements could be compared to pass or fail our segregation energies at interfaces. Against the only one, a loosely measured enthalpy at Al's interface with Al₂O₃, r²SCAN bound the guest too weakly, by 57% of the measured size.", "clean_interface": {"method": "r²SCAN", "surface_cells_of_wire_and_partner": [4, 1], "angle_between_their_shortest_lattice_vectors_deg": 0.0, "wire_strain_percent": 0, "partner_principal_strains_percent": [-1.2, -1.2], "wire_thickness_A": 15.3, "partner_thickness_A": 11.9, "wire_atoms_in_a_full_layer": 12, "wire_atoms_added_at_the_interface": 0, "wires_outer_layers": [{"atoms": 12, "spacing_from_the_partners_first_layer_A": 2.38}], "pairs_across_the_interface": {"Co-N": {"shortest_A": 2.93}, "Co-Si": {"shortest_A": 2.3, "within_2.84_A": {"pairs_per_nm2": 6.1, "mean_A": 2.3}}, "Si-N": {"shortest_A": 1.77, "within_2.18_A": {"pairs_per_nm2": 8.2, "mean_A": 1.8}}, "Si-Si": {"shortest_A": 2.6, "within_2.66_A": {"pairs_per_nm2": 6.1, "mean_A": 2.6}}}, "a_layer_of_the_wire": "It has 3 planes, over which its values are means. The outermost plane is 1.64 Å from the partner's first layer.", "work_of_separation_J_m2": 3.08, "work_of_parting_one_layer_within_the_wire_J_m2": 3.13, "found_by": "learned potentials' searches over translations and the number of the wire's formula units, with the lowest forms relaxed in r²SCAN. The orientation and termination were chosen, and the interface was kept sharp."}, "doubts": ["Some of these results are doubtful; see the notes after them."], "in_the_perfect_crystal": [{"form": "in place of Co", "r²SCAN": {"site_without_the_guest": {"neighbours": "8 Si at a mean 2.30 Å", "Voronoi_volume_A3": 10.6}, "guest_to_neighbours_A": {"Si": [2.32, 2.32, 2.33, 2.33, 2.33, 2.33, 2.33, 2.33]}, "guest_Voronoi_volume_A3": 10.9, "largest_move_of_the_host_A": 0.03, "guest_Bader_charge_e": -1.14}}], "at_the_interface": [{"form": "in place of Co, 1.7 Å from the plane (the roomiest site)", "such_places_per_nm2": 2.04, "r²SCAN": {"site_without_the_guest": {"neighbours": "7 Si at a mean 2.32 Å", "Voronoi_volume_A3": 12.5}, "guest_to_neighbours_A": {"Si": [2.29, 2.29, 2.29, 2.31, 2.37, 2.37, 2.38]}, "guest_Voronoi_volume_A3": 12.7, "largest_move_of_the_host_A": 0.03, "guest_Bader_charge_e": -0.81, "segregation_energy_eV": -0.16}}, {"form": "in place of Co, 1.5 Å from the plane (the tightest site)", "such_places_per_nm2": 6.13, "r²SCAN": {"site_without_the_guest": {"neighbours": "8 Si at a mean 2.31 Å and 2 N at a mean 3.04 Å", "Voronoi_volume_A3": 10.7}, "guest_to_neighbours_A": {"Si": [2.26, 2.3, 2.31, 2.31, 2.32, 2.37, 2.45, 2.48], "N": [2.9, 3.14]}, "guest_Voronoi_volume_A3": 11.3, "largest_move_of_the_host_A": 0.12, "guest_Bader_charge_e": -1.03, "segregation_energy_eV": 0.18}}], "lowest_form": {"segregation_energy_eV": {"r²SCAN": -0.16, "PBEsol": -0.15, "RPBE": -0.14}, "agreement": "The methods agree on the sign. In r²SCAN, PBEsol and RPBE the interface binds the guest. They span 0.02 eV, or 12% of the largest."}, "cohesion": {"method": "The cell is parted between its two materials by 13 Å of vacuum, with a dipole correction, and relaxed. The change in the work of separation is the guest's energy on the faces less that in its lowest form at the interface (Rice and Wang's measure), so a positive one strengthens it and a negative one embrittles it. This is ideal brittle parting, with no plasticity, and it matters only as far as the guest gathers there. r²SCAN relaxed 1 of the potential's forms on the faces. The two materials stay joined at the cell's second interface.", "lab_check": "This sort missed its lab check, of the sign of a guest's effect on adhesion. With the guest in the lowest form that counted on either face, r²SCAN (in some cases r²SCAN+rVV10) had the right sign in 12 of 13 cases where it lowers a measured adhesion, and in 6 of 11 where it raises one (3 of 11 before we found values on oxides' faces unsound, and stopped counting them). With the guest kept on the wire's face those were 9 of 13 and 9 of 11. Most of the measurements are loose, and a bare face can be far more reactive than a real one.", "doubts": ["Some of these results are doubtful; see the notes after them."], "with_the_guest_on_the_face_of_the_wire": {"form": "in place of Co, 0.6 Å beneath the outermost plane of the face of CoSi2, though open to the vacuum", "r²SCAN": {"site_without_the_guest": {"neighbours": "7 Si at a mean 2.29 Å"}, "guest_to_neighbours_A": {"Si": [2.31, 2.31, 2.31, 2.33, 2.33, 2.33, 2.33]}, "largest_move_of_the_host_A": 0.07, "guest_Bader_charge_e": -0.94, "change_in_work_function_eV": 0.0, "segregation_energy_eV": -0.18}, "change_in_work_of_separation_eV_per_guest": {"r²SCAN": -0.02, "PBEsol": -0.03, "RPBE": -0.03}, "at_this_coverage": {"r²SCAN": {"J_m2": -0.01, "percent_of_the_clean_work": -0.2}}, "agreement": "In r²SCAN, PBEsol and RPBE the value is within 0.05 eV of zero."}, "with_the_guest_on_the_face_of_the_other_material": "No form there counted, so there's no value, though that parting may be the easier one.", "notes_on_the_results": {"doubts": ["So its faces are metastable, and the value of a guest that disturbs them is unsure by up to about 0.8 eV."]}}, "structure": {"about": "The lowest form at the interface, relaxed in r²SCAN, in Å, from the guest outwards. The interface is normal to z.", "cell": [[7.517, 0.0, 0.0], [-3.759, 6.51, 0.0], [3.759, -2.17, 27.273]], "atoms": "Ni 0.00 0.00 0.00; Si -1.81 1.23 -0.69; Si -0.16 -2.18 -0.69; Si 1.97 0.95 -0.69; Si 0.00 0.00 -2.31; Si -0.19 2.19 0.90; Si 1.99 -0.93 0.91; Si -1.80 -1.26 0.91; N -1.41 -1.87 2.53; N 2.33 -0.29 2.53; N -0.91 2.16 2.53; Co -3.50 -0.02 0.15; Co 1.77 -3.03 0.15; Co 1.74 3.04 0.15; Co 1.91 1.04 -2.96; Co -1.86 1.13 -2.95; Co -0.05 -2.18 -2.96; N 0.00 0.00 3.97; Si -3.71 -0.02 -2.19; Si -1.39 -0.98 3.97; Si 1.54 -0.71 3.97; Si -0.15 1.70 3.97; Si 0.03 2.17 -3.75; Si 1.86 -1.12 -3.75; Si -1.90 -1.06 -3.75; Si -3.60 0.36 2.41; Si 1.49 -3.30 2.41; Si 2.12 2.95 2.41; Si -3.76 2.17 0.55; Si 3.76 -2.17 -0.62; Si -1.89 3.31 -2.19; N -2.79 0.01 3.92; N 1.39 -2.42 3.92; N 1.40 2.42 3.92; N -3.76 2.17 2.41; Co 3.76 -2.17 -2.96; Si -1.88 1.09 -5.27; Si 0.00 -2.17 -5.27; Si 1.88 1.08 -5.27; Si -3.76 2.16 -3.73; N -1.40 -1.94 5.41; N 2.38 -0.24 5.41; N -0.98 2.19 5.41; Co 0.00 2.17 -6.04; Co -1.88 -1.08 -6.04; Co 1.88 -1.08 -6.04; Si 1.38 -3.33 5.39; Si 3.95 0.47 5.39; Si 0.00 0.00 -6.81; Si 3.76 -2.17 -5.27; N 0.00 0.00 6.88; Si -5.68 3.22 -2.19; N -3.76 2.17 5.38; Si -1.37 -1.02 6.88; Si 1.58 -0.68 6.88; Si -0.20 1.71 6.88; N -2.77 -0.01 6.86; N 1.40 -2.39 6.86; N 1.37 2.41 6.86; Co -3.76 2.17 -6.03; Si -3.75 0.00 -6.81; Si -1.88 3.26 -6.81; Si -1.86 -1.10 -8.33; Si -0.02 2.17 -8.33; Si 1.90 -1.06 -8.33; N -1.39 -1.95 8.34; N 2.39 -0.23 8.34; N -0.99 2.19 8.34; Si 5.95 -3.65 5.39; Si 1.38 -3.31 8.32; Co 0.00 0.00 -9.12; Si 3.96 0.47 8.32; N -3.76 2.17 8.31; Si -3.75 2.17 -8.34; Si -5.64 3.25 -6.81; N 0.00 0.00 9.81; Co -3.71 0.01 -9.12; Co -1.91 3.29 -9.12; Si -1.38 -1.01 9.80; Si 1.57 -0.68 9.80; Si -0.18 1.70 9.80; Si -1.84 1.12 -9.88; Si -0.05 -2.15 -9.88; Si 1.89 1.04 -9.88; N -2.77 -0.01 9.78; N 1.41 -2.39 9.78; N 1.38 2.42 9.78; Si 3.76 -2.17 -9.79; Si 5.95 -3.66 8.32; Co -5.65 3.21 -9.12; Si 0.00 0.00 -11.47; N -1.38 -1.92 11.27; N -0.97 2.17 11.27; N 2.36 -0.24 11.27; Si 1.39 -3.35 11.22; Si 3.92 0.48 11.22; Si -3.58 0.01 -11.38; N -3.76 2.17 11.23; Si -1.97 3.40 -11.38; Co -0.26 -2.15 -12.23; Co -1.73 1.31 -12.23; Co 2.00 0.85 -12.23; N 0.00 0.00 12.78; Co 3.76 -2.17 -12.05; Si -1.48 -1.04 12.78; Si 1.65 -0.76 12.78; Si -0.16 1.82 12.78; N 1.42 -2.46 12.67; Si -5.71 3.11 -11.38; Si -1.97 -0.91 -12.99; Si 1.79 -1.25 -12.99; Si 0.20 2.18 -12.99; Si 5.98 -3.63 11.22; Si -3.75 2.17 -12.63; N 4.68 0.01 12.67; N 5.19 -4.05 12.67"}, "notes_on_the_results": {"doubts": ["This cell is only 7.5 Å wide, so its energies depend on the coverage. "]}, "run_times": ["relaxations with the learned potential PET-MAD, which propose the guest's sites, 3 runs (96 to 116 atoms): 42 to 90 s each on 16 vCPUs (AMD EPYC, Intel Xeon).", "r²SCAN relaxation, 9 runs (96 to 116 atoms): 70 to 941 s each on 8 vCPUs (AMD EPYC, AMD EPYC 9755, Intel Xeon).", "r²SCAN single point, with a search for lower electronic states, in the DFT code, 2 runs (96 to 116 atoms): 477 to 968 s each on 8 vCPUs (AMD EPYC).", "r²SCAN single point, with a search for lower electronic states, in the DFT code (96 atoms): 26 s on one H100.", "PBEsol stresses of the perfect crystal, for its lattice, in the DFT code (3 atoms): 6 s on 16 vCPUs (AMD EPYC).", "PBEsol single point, with a search for lower electronic states, in the DFT code, 4 runs (96 to 116 atoms): 207 to 1,747 s each on 8 vCPUs (AMD EPYC, Intel Xeon).", "RPBE stresses of the perfect crystal, for its lattice, in the DFT code (3 atoms): 6 s on 16 vCPUs (AMD EPYC).", "RPBE single point, with a search for lower electronic states, in the DFT code, 4 runs (96 to 116 atoms): 179 to 812 s each on 8 vCPUs (AMD EPYC, Intel Xeon).", "r²SCAN single point, with a search for lower electronic states, in the DFT code, 3 runs (116 atoms): 462 to 774 s each on 16 vCPUs (AMD EPYC, Intel Xeon).", "r²SCAN single point, with a search for lower electronic states, in the DFT code (116 atoms): 40 s on one H200.", "PBEsol single point, with a search for lower electronic states, in the DFT code (116 atoms): 357 s on 16 vCPUs (Intel Xeon).", "PBEsol single point, with a search for lower electronic states, in the DFT code (116 atoms): 23 s on one H200.", "RPBE single point, with a search for lower electronic states, in the DFT code (116 atoms): 254 s on 16 vCPUs (AMD EPYC).", "RPBE single point, with a search for lower electronic states, in the DFT code (116 atoms): 22 s on one H200."]}